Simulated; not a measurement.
{"formula": "KCr3O8", "space_group": "C2/m", "property": "lattice thermal conductivity", "of": {"temperature_K": 300}, "method": {"name": "the phonons' Boltzmann equation by relaxation times, with three-phonon and isotope scattering but none by spins, and wave-like tunnelling between branches, on forces from r²SCAN+U", "program": "The DFT code and phono3py 4.13, with our own scripts for the force constants", "known_error": "In our tests near 300 K, some in PBEsol, crystals that were too anharmonic for this method or had imaginary modes came out at 0.3 to 4 times the measured value."}, "notes": ["An element's sites are numbered in the order in which the structure lists them.", "Wavevectors q are in the reciprocal axes of the conventional cell.", "The remaining notes are on the crystal's structure and ground state.", "In our tests on oxides, the gap in r²SCAN with a U missed measured ones by 0.5 eV on average, and was about as often too wide as too narrow.", "r²SCAN+U can choose the wrong magnetic order, or give one to a crystal that really has none."], "caution": "Some of these results are doubtful; see the notes after them.", "values": {"conductivity_W_per_m_K": null}, "structure": {"cell": {"a": 8.557, "b": 5.449, "c": 7.655, "beta": 95.12}, "sites": [["K", "2a", 0, 0, 0], ["Cr", "2c", 0, 0, 0.5], ["Cr", "4i", 0.374, 0, 0.7043], ["O", "4i", 0.2258, 0, 0.5537], ["O", "4i", 0.3167, 0, 0.897], ["O", "8j", 0.0179, 0.2489, 0.3183]], "relaxed_in": "r²SCAN+U (U = 1 eV on Cr)", "starting_structure": "a measured one from the Crystallography Open Database"}, "ground_state": {"method": "r²SCAN+U", "program": "dft", "energy_above_hull_meV_per_atom": 0, "magnetic_order": "antiferromagnetic"}, "notes_on_the_results": {"notes": ["The conductivity isn't settled, since the fitted force constants give imaginary phonons, among them one of 19i cm⁻¹ at q = (1, 0, 1/2) (in the Brillouin zone of C2/m), with 53% of its kinetic energy on O (43% on O3) and 41% on K, so the crystal may be unstable at 0 K in this method, though the error from the fit or the k-points can be as large in a soft mode.", "With the imaginary modes simply left out, phono3py gives 1.8 W/(m K) at 300 K, as a mean over directions, with principal values from 0.94 to 2.8. That is by relaxation times and tunnelling, and without four-phonon scattering. It may be far off, and counts as no value. In our test in DFT, five real crystals with modes of up to 110i cm⁻¹ came out at 0.3 to 1.9 times their measured conductivities.", "The forces are those of the antiferromagnetic state that was calculated, at 0 K. Its spins then have less symmetry than the crystal, so the fit averages the force constants over their domains, and misses the harmonic forces by 0.3%. Heat that the spins carry is left out, and so is their scattering of phonons. That scattering would lower the lattice's part, above all where the spins are disordered. In our test at 300 K, MnF₂, MnO and MnTe, and NiO and Fe₂O₃ with a U, came out at 0.7 to 1.4 times their measured conductivities, but Cr₂O₃ at 3.4 times.", "Its harmonic spectrum, by frozen waves, leaves it unsettled whether any mode is imaginary. The lowest came out at 12i cm⁻¹ at q = (1, 0, 1/2)."]}, "run_times": {"this_property": ["Drawing of randomly displaced supercells: 2 s on 4 vCPUs (AMD EPYC).", "r²SCAN+U single point, 62 runs (spin-polarised): from 27 s (72 atoms, 8 k-points) to 2.1 min (120 atoms, 2×2×2 k-mesh) on 16 vCPUs (AMD EPYC), summing to 58 min.", "PBEsol+U single point, 2 runs (24 atoms, spin-polarised): 8 s (32 k-points) and 18 s (112 k-points) on 16 vCPUs (AMD EPYC).", "PBEsol+U relaxation (24 atoms, 32 k-points, spin-polarised, 6 steps): 15 s on 16 vCPUs (AMD EPYC).", "PBEsol+U single point with band energies, 4 runs (24 atoms, 112 k-points, spin-polarised): from 21 s (bands at 15 k-points) to 33 s (bands at 113 k-points) on 16 vCPUs (AMD EPYC), summing to 1.7 min.", "PBEsol+U DFPT permittivity and Born charges with their ground state (24 atoms, 48 k-points, further k-points of its own for the field's response, spin-polarised): 82 s on 16 vCPUs (AMD EPYC).", "phono3py, harmonic phonons, after a fit of force constants to given forces (12 atoms, 630 q-points): 55 s on 16 vCPUs (AMD EPYC).", "phono3py, phonon Boltzmann transport by relaxation times with three-phonon scattering, after a fit of force constants to given forces (12 atoms, 630 q-points): 3.1 min on 16 vCPUs (Intel Xeon).", "Together these used 17 vCPU-hours."]}}